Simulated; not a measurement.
{"formula": "Ca4N2Se", "space_group": "Cmcm", "property": "effective masses", "method": {"name": "r²SCAN without spin–orbit coupling or phonons, as the bare bands' conductivity masses, averaged over each edge's carriers at 300 K", "program": "The DFT code and BoltzTraP2 26.3.1", "known_error": "In our tests against HSE06 with spin–orbit coupling, r²SCAN's mean masses were 8% off for the electrons of 12 semiconductors and 13% off for the holes of nine, which were mostly too light."}, "notes": ["A carrier's mass is the harmonic mean over directions.", "The distance to the next band is the least at one k-point, among the states within 0.1 eV of the edge.", "Coordinates of k are in the reciprocal axes of the conventional cell.", "The remaining notes are on the crystal's structure and ground state.", "The gap in r²SCAN is typically 20 to 30% too narrow, by our tests."], "structure": {"cell": {"a": 3.726, "b": 12.219, "c": 12.126}, "sites": [["Ca", "4a", 0, 0, 0], ["Ca", "4c", 0, 0.4363, 0.25], ["Ca", "8f", 0, 0.2626, 0.6007], ["N", "8f", 0, 0.3629, 0.0684], ["Se", "4c", 0, 0.1111, 0.25]], "relaxed_in": "r²SCAN", "starting_structure": "a calculated one from the Alexandria database"}, "values": {"electron_mass_mₑ": 0.5, "electron_masses_by_direction_mₑ": {"along b": 0.45, "along a": 0.47, "along c": 0.6}, "electron_density_of_states_mass_mₑ": 0.46, "effective_density_of_conduction_states_at_300_K_per_cm3": 7.7e+18, "conduction_bottom_at": "Γ", "distance_to_the_next_conduction_band_eV": 0.26, "hole_mass_mₑ": 1.5, "hole_masses_by_direction_mₑ": {"along a": 0.64, "along b": 3.9, "along c": 5.2}, "hole_density_of_states_mass_mₑ": 2.1, "effective_density_of_valence_states_at_300_K_per_cm3": 7.9e+19, "valence_top_at": "zone-boundary point k = (0, 1, 0)", "distance_to_the_next_valence_band_eV": 0.0}, "ground_state": {"method": "r²SCAN", "program": "dft", "energy_above_hull_meV_per_atom": 42, "magnetic_order": "none"}, "run_times": {"this_property": ["r²SCAN single point with band energies, 2 runs (14 atoms, 40 k-points): 18 s (bands at 50 k-points) and 19 s (bands at 27 k-points) on 4 vCPUs (AMD EPYC).", "r²SCAN single point with band energies, 4 runs (14 atoms, 40 k-points): from 14 s (bands at 234 k-points) to 19 s (bands at 320 k-points) on 16 vCPUs (AMD EPYC), summing to 66 s.", "BoltzTraP2, band interpolation and Boltzmann transport (14 atoms, 8 bands, 392 irreducible k-points): 20 s on 4 vCPUs (AMD EPYC).", "Together these used 21 vCPU-minutes."]}}